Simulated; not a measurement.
{"formula": "PbAlO(BO3)", "space_group": "Pnma", "property": "relaxed structure and ground state", "method": {"name": "r²SCAN0", "program": "dft", "in_general": "The crystal is relaxed with density functional theory in a plane-wave PAW code, using r²SCAN0, a hybrid of r²SCAN with a quarter of exact exchange, with spin. DFT starts from a learned potential's guess (PET-MAD or PET-OMat) where that lies near the starting structure, and from the starting structure too where the guess goes far. A few collinear magnetic orders are tried wherever a moment survives, and the relaxation keeps the starting symmetry unless such an order lowers it. All this is at 0 K, for perfectly ordered crystals, without zero-point energy, spin–orbit coupling, a Hubbard U or long-range dispersion forces. Here r²SCAN relaxes each crystal first and searches its magnetic orders. r²SCAN0 then relaxes it again on a coarser k-mesh, and its energy is corrected to the usual mesh by the change that r²SCAN shows between the two. In HSE06, where we tested it, that leaves an error of about 2 meV per atom in an insulator, and up to 20 in a metal. Where both functionals give a crystal no moments and a gap of over 0.15 eV, and r²SCAN shows that the coarser mesh displaces its structure, that is corrected in the same way.", "caveats": ["Spin–orbit coupling, which is left out, may narrow this gap. In our tests on 186 insulators with lead, pooled over methods from PBE and r²SCAN to hybrids and G₀W₀, it took 0.3 eV off the gap in the median, and up to 1.4."]}, "values": {"volume_Å3_per_atom": 11.42, "density_g_per_cm3": 6.42, "formation_energy_eV_per_atom": -2.566, "band_gap_eV": 5.09, "least_direct_gap_eV": 5.19, "magnetic_order": "none"}, "structure": {"cell": {"a": 7.044, "b": 5.706, "c": 7.953}, "sites": [["Pb", "4c", 0.0739, 0.25, 0.3625], ["Al", "4a", 0, 0, 0], ["B", "4c", 0.2706, 0.25, 0.7572], ["O", "4c", 0.162, 0.25, 0.8997], ["O", "4c", 0.4032, 0.25, 0.3874], ["O", "8d", 0.1722, 0.5435, 0.1848]], "relaxed_in": "r²SCAN0", "starting_structure": "a measured one from the Crystallography Open Database", "before_relaxation": {"space_group": "Pnma", "cell": {"a": 6.921, "b": 5.713, "c": 8.021}, "sites": [["Pb", "4c", 0.0623, 0.25, 0.3619], ["Al", "4a", 0, 0, 0], ["B", "4c", 0.2701, 0.25, 0.7585], ["O", "4c", 0.1669, 0.25, 0.9039], ["O", "4c", 0.4002, 0.25, 0.3885], ["O", "8d", 0.1722, 0.5436, 0.1844]]}}, "measured": ["Measured at an unlisted temperature: a = 6.921 Å, b = 5.713 Å and c = 8.021 Å (Park et al., Solid State Sciences 5, 565, 2003; COD 1533961). The relaxed volume is 0.8% larger. In the measured cell, the relaxed fractional coordinates put every atom within 0.08 Å of its measured place."], "notes_on_the_results": {"notes": ["Relaxed PbAlO(BO₃): space group Pnma, 28 atoms in the primitive cell, 11.42 Å³ per atom, 6.42 g/cm³", "Neighbours: Pb has 4 O (2 at 2.30, 1 at 2.32 and 1 at 2.33 Å) [PbO₄, all to one side, with angles of 68, 76, 94 and 126°]. Al has 6 O (2 at 1.82, 2 at 1.92 and 2 at 1.99 Å) [AlO₆ octahedron, angles 81 to 99°]. B has 3 O at 1.37 Å. O1 has 1 B at 1.37 Å and 2 Al at 1.99 Å. O2 has 2 Al at 1.82 Å (103° apart) and 2 Pb at 2.32 and 2.33 Å. O3 has 1 B at 1.37 Å, 1 Al at 1.92 Å (B–O–Al 128°) and 1 Pb at 2.30 Å. The shortest Al–Al distance is 2.85 Å, Pb–Al 3.26 Å and Pb–Pb 3.74 Å.", "Formation energy: −2.566 eV per atom, from fcc Pb (space group Fm-3m), fcc Al (space group Fm-3m), α-rhombohedral B (space group R-3m) and O₂ molecules.", "Magnetism: no moments.", "r²SCAN had relaxed the crystal to 11.60 Å³ per atom.", "Band gap (r²SCAN0): 5.09 eV, indirect, from Γ to a point near k = (0, 0.2, 0.25). At their nearest, the two edges' k-points lie 0.30 Å⁻¹ apart. The least direct gap is 5.19 eV, at a point near k = (0, 0.13, 0). Spin–orbit coupling, which is left out, may narrow this gap. In our tests on 186 insulators with lead, pooled over methods from PBE and r²SCAN to hybrids and G₀W₀, it took 0.3 eV off the gap in the median, and up to 1.4. On this structure r²SCAN's gap is 3.49 eV, and its least direct gap is 3.60 eV. Here k is in the reciprocal axes of the conventional cell."]}, "run_times": {"this_calculation": ["r²SCAN single point, 3 runs (28 atoms): from 6 s (12 k-points) to 23 s (120 k-points) on 4 vCPUs, summing to 47 s.", "r²SCAN single point (28 atoms, 120 k-points): 18 s on 16 vCPUs (Intel Xeon).", "r²SCAN relaxation (28 atoms, 36 k-points, 6 steps): 18 s on 4 vCPUs (Intel Xeon 6975P-C).", "r²SCAN0 relaxation (28 atoms, 12 k-points, 7 steps): 66 s on 16 vCPUs (Intel Xeon).", "r²SCAN single point with band energies (28 atoms, 36 k-points, bands at 56 k-points): 14 s on 16 vCPUs (AMD EPYC).", "r²SCAN single point with band energies, 3 runs (28 atoms, 36 k-points): from 10 s (bands at 7 k-points) to 18 s (bands at 14 k-points) on 4 vCPUs (AMD EPYC), summing to 42 s.", "r²SCAN0 single point with band energies (28 atoms, 16 k-points, bands at 2 k-points): 34 s on 16 vCPUs (Intel Xeon).", "Together these used 42 vCPU-minutes."]}}